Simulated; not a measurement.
{"formula": "Ce4Si2O7Se3", "space_group": "I4_1/amd", "property": "band gap", "method": {"name": "HSE06, without phonons or spin–orbit coupling", "program": "dft", "known_error": "We have no test on such magnets, and in our tests on 44 magnetic insulators of 3d metals HSE06 missed the measured gap by 0.7 eV on average."}, "notes": ["Coordinates of k are in the reciprocal axes of the conventional cell.", "The remaining notes are on the crystal's structure and ground state.", "r²SCAN leaves the 4f electron of trivalent Ce at the Fermi level, which can make an insulator a metal. A partly filled 4f shell has several states in r²SCAN, and a calculation can end in one that is up to 0.1 eV per atom above the lowest.", "r²SCAN can choose the wrong magnetic order, or give one to a crystal that really has none."], "caution": "The crystal's structure or ground state is in some doubt; see the notes after the results.", "values": {"band_gap_eV": 3.17, "gap_type": "indirect, but nearly direct", "valence_top_at": "Γ", "conduction_bottom_at": "zone-boundary point k = (0.5, 0.5, 0)", "least_direct_gap_eV": 3.18, "least_direct_gap_at": "Γ"}, "structure": {"origin_choice": 2, "cell": {"a": 12.219, "c": 14.593}, "sites": [["Ce", "16g", 0.172, 0.422, 0.875], ["Ce", "16h", 0, 0.0105, 0.333], ["Si", "16h", 0, 0.1267, 0.0935], ["O", "8e", 0, 0.25, 0.1385], ["O", "16h", 0, 0.0264, 0.1694], ["O", "32i", 0.1163, 0.1101, 0.0408], ["Se", "4a", 0, 0.75, 0.125], ["Se", "4b", 0, 0.25, 0.375], ["Se", "16f", 0.3531, 0, 0]], "relaxed_in": "r²SCAN", "starting_structure": "a calculated one from the Materials Project"}, "ground_state": {"method": "r²SCAN", "program": "dft", "energy_above_hull_meV_per_atom": 0, "band_gap_eV": 0.68, "magnetic_order": "antiferromagnetic", "kind_of_order_is_decided_in_this_method": false}, "notes_on_the_results": {"notes": ["The remaining notes are on the crystal's structure and ground state.", "The magnetic order is undecided, since the lowest states are too close to rank with confidence."]}, "run_times": {"this_property": ["HSE06 single point with band energies, with its SCF unconverged, 2 runs (64 atoms, 4 k-points, bands at 5 k-points, spin-polarised): 8.8 to 13 min each on 32 vCPUs (Intel Xeon).", "PBEsol+U single point, with its SCF unconverged, 2 runs (64 atoms, 4 k-points, spin-polarised): 36 to 49 min each on 16 vCPUs (Intel Xeon).", "PBEsol+U single point, 2 runs (64 atoms, 4 k-points, spin-polarised): 62 s to 57 min each on 16 vCPUs.", "PBEsol+U search for the lowest filling of the orbitals (64 atoms, 4 k-points, spin-polarised, light settings): 25 min on 16 vCPUs (AMD EPYC).", "HSE06 single point with band energies (64 atoms, 4 k-points, bands at 8 k-points, spin-polarised): 66 min on 32 vCPUs (AMD EPYC).", "Together these used 92 vCPU-hours."]}}